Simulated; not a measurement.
{"formula": "Fe4Te3S", "space_group": "P4mm", "property": "refractive index and optical absorption", "method": {"name": "r²SCAN+rVV10 by independent particles, moved to HSE06's gap, without excitons, local fields, phonons or spin–orbit coupling", "program": "dft", "known_error": "We have no test on magnets, and in our tests on 54 other crystals with direct gaps over 1.2 eV, it missed the refractive index measured below the gap by 3% on average."}, "notes": ["The shift exceeds the gap that it corrects, so the strength of the absorption near the edge is uncertain. Where that absorption is strong, the index is uncertain too, even at long wavelengths. In a magnet one shift for all transitions is crude, and those within an ion's own shell, which colour many such crystals, are missing. Its magnetic order, with its orbitals, has less symmetry than the given structure, and so adds to any difference between polarisations. Domains, or warmth, would average that part out. Local fields would lower the index and the absorption most for light polarised perpendicular to its layers. In our tests on four layered semiconductors, that index less the one within the layers was 0.2 to 0.6 too high, so a large birefringence may be half the real one, and a small one many times too small or of the wrong sign. If p, d or f levels of Te form a band edge, spin–orbit coupling mixes them, which can brighten a weak or forbidden transition, though not one that parity forbids, and can shrink the spread between polarisations.", "HSE06 can open a false gap in a magnetic chalcogenide, pnictide or intermetallic compound of V, Cr, Fe, Co or Ni that is really a metal, or make a real gap far too wide: in one of our tests three times the measured one.", "The onsets share the error of HSE06's gap. In our tests on 44 magnetic insulators of 3d metals, HSE06 missed the measured gap, mostly an edge of absorption, by 0.7 eV on average, and was usually too wide.", "The remaining notes are on the crystal's structure and ground state.", "In square sheets of Fe in tetrahedra, r²SCAN gives moments that are too large, and often a gap. Real crystals with such sheets are mostly metals, with smaller moments or, as in FeSe and LiFeAs, no magnetic order.", "r²SCAN+rVV10 can choose the wrong magnetic order, or give one to a crystal that really has none."], "caution": "Some of these results are doubtful; see the notes after them.", "structure": {"cell": {"a": 3.966, "c": 11.863}, "sites": [["Fe", "2c", 0.5, 0, 0], ["Fe", "2c", 0.5, 0, 0.471], ["Te", "1a", 0, 0, 0.1421], ["Te", "1a", 0, 0, 0.6139], ["Te", "1b", 0.5, 0.5, 0.8574], ["S", "1b", 0.5, 0.5, 0.3726]], "relaxed_in": "r²SCAN+rVV10", "starting_structure": "a calculated one from the Alexandria database"}, "values": {"refractive_index_at_long_wavelengths": 3.38, "electronic_permittivity": 11.4, "refractive_index_at_589_nm": 4.64, "refractive_index_at_589_nm_by_polarisation": {"across c": 5.12, "along c": 3.52}, "birefringence_at_long_wavelengths": 0.774, "birefringence_at_589_nm": 2.288, "abbe_number": null, "onset_of_direct_absorption_at_1_per_μm_eV": 1.04, "onset_above_band_gap_eV": 0.02, "onset_of_direct_absorption_at_10_per_μm_eV": 1.88, "direct_absorption_at_589_nm_per_μm": 26, "efficiency_of_an_ideal_solar_cell_0.5_μm_thick_by_direct_absorption_percent": 27.7}, "ground_state": {"method": "r²SCAN+rVV10", "program": "dft", "energy_above_hull_meV_per_atom": 3, "magnetic_order": "antiferromagnetic"}, "notes_on_the_results": {"notes": ["Every transition is moved up by 0.64 eV, which makes the least direct gap 1.02 eV, as in HSE06. That is also its band gap, to within 0.02 eV.", "The transition across r²SCAN+rVV10's least direct gap is weak: its Kane energy 2|p|²/m is 0.05 eV, as a mean over polarisations (0.08 across c and 0.00 along c). No transition at that point up to 3.0 eV higher has a mean Kane energy of 1 eV.", "Some polarisation reaches 1 per μm at 1.02 eV, and at 1.39 eV all of them do, a spread of 0.37 eV. By axis, it is first reached at 1.03 eV across c and 1.39 eV along c. In between, the strongest absorption falls back to 0.94 per μm, at 1.30 eV.", "Up to 8 eV, the mean ε₂, smoothed by 0.1 eV, has a peak of 16 at 2.3 eV.", "Light of 589 nm lies above the direct gap, so the index there is the real part of a complex one, which we haven't tested and which can change fast with the wavelength. The mean index doesn't rise from 656 nm to 486, where it is 4.51 and 3.27, so it has no Abbe number.", "Sunlight (AM1.5G) offers 47.5 mA/cm² above the band gap of 1.01 eV, of which a film 500 nm thick on a mirror, with no reflection at its front, absorbs 41.8. With only the radiative loss of a perfect absorber with that gap, a film's efficiency would be 27.7%. That is as uncertain as the absorption near the edge.", "The order of its spins splits polarisations that the given structure makes alike, so the spread of the onsets is unsure, and the birefringence may owe something to that order.", "The remaining notes are on the crystal's structure and ground state.", "Learned potentials relaxed some other structures of this formula and put them higher, and DFT didn't calculate them, so one may still be lower.", "In its magnetic order, a distortion strains the crystal by up to 3.0%, which is averaged out in the structure that is given."]}, "run_times": {"this_property": ["HSE06 single point with band energies (16 atoms, 25 k-points, bands at 9 k-points, spin-polarised): 59 s on 16 vCPUs (AMD EPYC).", "r²SCAN+rVV10 single point with independent-particle optics (16 atoms, 100 k-points, 50-point k-mesh for the optics, 228 bands, k·p interpolation between the k-points, spin-polarised): 2.6 min on 16 vCPUs (Intel Xeon).", "r²SCAN+rVV10 single point with independent-particle optics (16 atoms, 100 k-points, 1 k-point for the optics, 61 empty bands, spin-polarised): 3.5 min on 16 vCPUs (Intel Xeon).", "Together these used 1.9 vCPU-hours."]}}